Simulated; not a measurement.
{"formula": "Rb3La3PaSe8", "space_group": "R-3m", "property": "altermagnetism and spin splitting", "method": {"name": "r²SCAN+rVV10", "program": "dft", "known_error": "Its classing of a given order agreed with a second analysis for all 137 antiferromagnets in our tests, so it is as sure as the calculated order and structure."}, "notes": ["These values belong to the calculated collinear order, which may well not be the real one, and another order would have others.", "The values leave out spin–orbit coupling.", "The remaining notes are on the crystal's structure and ground state.", "Few compounds of Pa have been made, so a missing competing phase is likelier than usual.", "A partly filled 5f shell has several states in r²SCAN, and a calculation can end in one that is up to 0.1 eV per atom above the lowest, with another gap and another ranking of the magnetic orders.", "The moments on protactinium are the spins alone, without the orbital moment, which opposes the spin and is usually as large or larger. The real moments on protactinium, and their order, may be quite different, or they may vanish.", "r²SCAN puts the filled 5f levels of protactinium too high and the empty ones too low, so the real gap may be much wider than r²SCAN's.", "With spin–orbit coupling a gap in r²SCAN+rVV10 is usually too narrow, so it needn't be nearer the real one than the gap without.", "r²SCAN+rVV10 can choose the wrong magnetic order, or give one to a crystal that really has none."], "caution": "The crystal's structure or ground state is in some doubt; see the notes after the results.", "values": {"is_altermagnet": false, "largest_spin_moment_within_a_sphere_μB": 0.97}, "structure": {"cell": {"a": 8.769, "c": 23.9}, "sites": [["Rb", "9d", 0.5, 0, 0.5], ["La", "9e", 0.5, 0, 0], ["Pa", "3a", 0, 0, 0], ["Se", "6c", 0, 0, 0.2653], ["Se", "18h", 0.1596, 0.8404, 0.0655]], "relaxed_in": "r²SCAN+rVV10", "starting_structure": "a calculated one from the Alexandria database"}, "ground_state": {"method": "r²SCAN+rVV10", "program": "dft", "energy_above_hull_meV_per_atom": 22, "magnetic_order": "antiferromagnetic", "kind_of_order_is_decided_in_this_method": false}, "notes_on_the_results": {"notes": ["In the calculated order, spins are opposed in 2/3 of the Pa–Pa pairs at 8.77 Å and in 2/3 at 9.44 Å. The real crystal's pattern can be another.", "It isn't an altermagnet, since a translation takes one spin's atoms to the other's, which makes the two spins' bands the same at every k-point. None of the orders that were searched is one.", "The remaining notes are on the crystal's structure and ground state.", "The magnetic order is undecided, since the lowest states are too close to rank with confidence. The spins lie 8.8 Å or more apart and hardly couple, so they would be paramagnetic at all but the lowest temperatures.", "The ground state's band edges weren't searched for again with spin–orbit coupling, so its gap with that may be too wide."]}}